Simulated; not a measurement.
{"formula": "BaLa2Si6", "space_group": "P6/mmm", "property": "relaxed structure and formation energy", "method": {"name": "r²SCAN", "program": "dft", "known_error": "On alloys and other crystals with few anions or none in our tests, it missed measured formation enthalpies by 0.05 eV per atom and volumes by 1.5% on average. Its competing phases and elements may have used any of our builds. Put on one zero, their energies agreed within 0.13 meV per atom in nine of ten, but about one magnetic run in fifty ended in another state."}, "notes": ["A learned potential took the relaxation's first steps, and DFT finished it. No distortion of lower symmetry was looked for, except any that an order of spins or orbitals brings, so the crystal may be unstable against one.", "The hull is built from a list of measured and predicted phases of these elements, in the same method. Most of those were relaxed by a learned potential and then loosely by DFT, which in a few left the potential's cell as it was.", "The states at the Fermi level are averaged over about 0.1 eV.", "The formation energy is relative to bcc Ba, double hcp La and diamond Si.", "Our list of phases has no other structure of this formula, so none was compared."], "values": {"formation_energy_eV_per_atom": -0.546, "energy_above_hull_meV_per_atom": 76, "cohesive_energy_eV_per_atom": 4.76, "band_gap_eV": 0.0, "states_at_fermi_level_per_eV_per_atom": 0.58, "unenhanced_sommerfeld_coefficient_mJ_per_K2_per_mol_of_atoms": 1.37, "density_g_per_cm3": 4.72, "volume_Å3_per_atom": 22.81, "magnetic_order": "none", "dimensions_of_bonding": 3, "is_polar": false, "nearest_neighbours_Å": {"Si–Si": 2.33, "La–Si": 3.31, "Ba–Si": 3.34}, "neighbours": {"Ba": "12 Si at 3.34 Å", "La": "12 Si at 3.31 Å", "Si": "3 Si (1 at 2.33 and 2 at 2.42 Å), 4 La at 3.31 Å and 2 Ba at 3.34 Å"}, "lowest_mixture_of_other_formulas": [{"formula": "LaSi2", "space_group": "I4_1/amd", "share_of_atoms": 0.667, "formation_energy_eV_per_atom": -0.705, "structure_is_from": "the Materials Project"}, {"formula": "BaSi2", "space_group": "Pnma", "share_of_atoms": 0.333, "formation_energy_eV_per_atom": -0.456, "structure_is_from": "the Materials Project"}], "energy_above_that_mixture_meV_per_atom": 76}, "structure": {"cell": {"a": 7.179, "c": 4.6}, "sites": [["Ba", "1a", 0, 0, 0], ["La", "2c", "1/3", "2/3", 0], ["Si", "6k", 0.3377, 0, 0.5]], "relaxed_in": "r²SCAN", "before_relaxation": {"source": "a calculated one from the Alexandria database", "space_group": "P6/mmm", "cell": {"a": 7.269, "c": 4.498}, "sites": [["Ba", "1a", 0, 0, 0], ["La", "2c", "1/3", "2/3", 0], ["Si", "6k", 0.3388, 0, 0.5]]}}, "notes_on_the_results": {"notes": ["No moments survive from a start with parallel spins."]}, "run_times": {"relaxation_and_ground_state": ["The learned potential PET-MAD, first guess at the structure, which DFT may not use (9 atoms): 11 s on 4 vCPUs (Intel Xeon).", "r²SCAN single point, 4 runs (9 atoms): from 7 s (200 k-points, light settings) to 12 s (539 k-points) on 4 vCPUs (AMD EPYC), summing to 37 s.", "r²SCAN relaxation (9 atoms, 216 k-points, 6 steps): 20 s on 4 vCPUs (AMD EPYC).", "r²SCAN relaxation (9 atoms, 539 k-points, 4 steps): 8 s on 16 vCPUs (AMD EPYC).", "r²SCAN single point with band energies (9 atoms, 324 k-points, bands at 108 k-points): 8 s on 16 vCPUs (Intel Xeon).", "Together these used 8.8 vCPU-minutes."]}}